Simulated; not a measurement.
{"formula": "Ir2FeAl", "space_group": "P4/mmm", "property": "Bader charges", "method": {"name": "r²SCAN, with Bader's analysis of the density", "program": "our DFT code", "known_error": "In our tests on over 100 crystals, our DFT code's and VASP's mean charges of an element differed by 0.01 e in the median, and by about 0.3 e at most, in perchlorates, where our DFT code's match a calculation with all the electrons."}, "notes": ["A Bader charge is not an oxidation state: in a salt it's usually smaller, and in an alloy it also counts how the atoms share the space.", "Our own script averages the atoms' charges, and gives any maximum of the density on a bond between two like atoms of a non-metal or metalloid to those atoms.", "Electrons between the atoms, as in an electride, count as an atom's unless the density has a maximum there.", "The values leave out spin–orbit coupling.", "The remaining notes are on the crystal's structure and ground state.", "r²SCAN puts the magnetic metals Cr, Fe and Co too low in energy beside many of their compounds, so one that has been made can seem unstable, most of all where that element is among its competing phases.", "r²SCAN can give a metal moments that are too large, or that the real one lacks, and can choose the wrong order."], "values": {"mean_charges_e": {"Ir": -1.56, "Fe": 0.86, "Al": 2.26}, "mean_basin_volumes_Å3": {"Ir": 20.3, "Fe": 9.3, "Al": 4.2}}, "structure": {"cell": {"a": 2.996, "c": 6.018}, "sites": [["Ir", "2g", 0, 0, 0.2523], ["Fe", "1c", 0.5, 0.5, 0], ["Al", "1d", 0.5, 0.5, 0.5]], "relaxed_in": "r²SCAN", "starting_structure": "a calculated one from the Alexandria database"}, "ground_state": {"method": "r²SCAN", "program": "our DFT code", "energy_above_hull_meV_per_atom": 29, "magnetic_order": "ferromagnetic"}, "notes_on_the_results": {"notes": ["The remaining notes are on the crystal's structure and ground state.", "The crystal lies 29 meV per atom above another structure of this formula, one from our own calculations in space group P4/mmm too but with its atoms arranged differently."]}, "run_times": {"this_property": ["Our DFT code, r²SCAN single point with Bader charges (4 atoms, 3,872 k-points, spin-polarised): 1.7 min on 4 vCPUs (Intel Xeon)."]}}